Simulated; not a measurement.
{"formula": "Cu2CdSnSeS3", "space_group": "Cm", "property": "Seebeck coefficient against doping and temperature", "of": {"carriers": "holes"}, "method": {"name": "Boltzmann equation at a constant relaxation time, on r²SCAN's bands with spin–orbit coupling", "program": "The DFT code and BoltzTraP2 26.3.1", "known_error": "In our tests on 18 doped crystals with gaps under 1 eV in r²SCAN, it missed 76 measured coefficients by 24 μV/K in the median, and nine in ten by under 100."}, "notes": ["BoltzTraP2 interpolated the bands from 554 k-points that symmetry leaves distinct, and misses further points near the edges by about 1 meV.", "The undoped values hang on the gap, and the coefficient above all on the assumption that electrons and holes have the same relaxation time. At 300 K they hold only for a perfect crystal, since a real one's defects can outnumber so few carriers.", "Each mass is that of one parabolic band with as many holes and the same conductivity or Seebeck coefficient. Those are of the holes alone, and count the undoped crystal's own among them.", "The values without an axis are for grains of all orientations side by side. In so low a symmetry the axes are the conductivity's principal ones, which are found anew at each doping and temperature.", "While one sign of carrier conducts, the coefficient depends on how the relaxation time changes with energy, and not on its length. The second set of values has scattering in proportion to the density of states, which in doped crystals missed measurements by more, nearly always falling short, and sometimes had the wrong sign.", "Doping only moves the Fermi level in the static crystal's bands, which is crude at 10²¹ per cm³. Phonon drag and polarons are left out, and whether the crystal can be so doped or so heated isn't calculated.", "The remaining notes are on the crystal's structure and ground state.", "r²SCAN puts Cu's and Ag's filled d levels too high, so such a compound's gap is typically 0.6 to 1.1 eV too narrow, and can close."], "caution": "Some of these results are doubtful; see the notes after them.", "structure": {"cell": {"a": 7.983, "b": 7.986, "c": 6.79, "beta": 125.66}, "sites": [["Cu", "4b", 0, 0.2354, 0], ["Cd", "2a", 0.4931, 0, 0.4782], ["Sn", "2a", 0.9869, 0, 0.4844], ["Se", "2a", 0.3792, 0, 0.773], ["S", "2a", 0.8859, 0, 0.7622], ["S", "4b", 0.3524, 0.2596, 0.2079]], "relaxed_in": "r²SCAN", "starting_structure": "a calculated one from the Open Quantum Materials Database"}, "values": {"net_doping_per_cm3": [1e+18, 1e+19, 1e+20, 1e+21], "seebeck_coefficient_microvolt_per_K": {"300 K": [528, 405, 217, 71], "600 K": [-100, 254, 301, 131], "900 K": [-81, -6, 306, 173]}, "seebeck_coefficient_with_scattering_by_density_of_states_microvolt_per_K": {"300 K": [-428, 239, 161, 38], "600 K": [-154, -238, -31, 73], "900 K": [-96, -120, -200, 56]}, "seebeck_coefficient_by_axis_microvolt_per_K": {"best conducting": {"300 K": [541, 400, 212, 71], "600 K": [-127, 295, 301, 133], "900 K": [-105, -47, 318, 176]}, "second": {"300 K": [516, 402, 214, 73], "600 K": [-68, 220, 301, 134], "900 K": [-77, 33, 312, 181]}, "third": {"300 K": [526, 417, 225, 69], "600 K": [-99, 242, 300, 124], "900 K": [-56, 1, 283, 162]}}, "conductivity_over_relaxation_time_1e18_per_ohm_m_s": {"300 K": [0.03, 0.28, 2.8, 27], "600 K": [0.45, 0.4, 2.7, 25], "900 K": [1.6, 1.4, 2.7, 23]}, "conductivity_over_relaxation_time_by_axis_1e18_per_ohm_m_s": {"best conducting": {"300 K": [0.036, 0.34, 3.3, 31], "600 K": [0.51, 0.44, 3.1, 29], "900 K": [1.8, 1.5, 3.1, 27]}, "second": {"300 K": [0.03, 0.28, 2.8, 27], "600 K": [0.42, 0.4, 2.6, 25], "900 K": [1.5, 1.3, 2.6, 23]}, "third": {"300 K": [0.025, 0.23, 2.4, 24], "600 K": [0.42, 0.37, 2.4, 22], "900 K": [1.5, 1.3, 2.3, 19]}}, "undoped_seebeck_coefficient_microvolt_per_K": {"300 K": -278, "600 K": -128, "900 K": -87}, "undoped_seebeck_coefficient_with_scattering_by_density_of_states_microvolt_per_K": {"300 K": -311, "600 K": -140, "900 K": -93}, "undoped_seebeck_coefficient_by_axis_microvolt_per_K": {"best conducting": {"300 K": -297, "600 K": -147, "900 K": -109}, "second": {"300 K": -246, "600 K": -128, "900 K": -83}, "third": {"300 K": -284, "600 K": -104, "900 K": -64}}, "undoped_conductivity_over_relaxation_time_1e18_per_ohm_m_s": {"300 K": 0.026, "600 K": 0.52, "900 K": 1.6}, "undoped_conductivity_over_relaxation_time_by_axis_1e18_per_ohm_m_s": {"best conducting": {"300 K": 0.03, "600 K": 0.59, "900 K": 1.8}, "second": {"300 K": 0.023, "600 K": 0.48, "900 K": 1.5}, "third": {"300 K": 0.023, "600 K": 0.48, "900 K": 1.5}}, "undoped_carriers_of_each_sign_per_cm3": {"300 K": 7.4e+16, "600 K": 2.1e+18, "900 K": 9e+18}, "fermi_level_below_the_valence_band_top_eV": {"300 K": [-0.11, -0.05, 0.02, 0.15], "600 K": [-0.23, -0.16, -0.04, 0.13], "900 K": [-0.3, -0.26, -0.12, 0.1]}, "conductivity_mass_in_electron_masses": {"300 K": [1.0, 1.0, 0.99, 1.0], "600 K": [1.0, 1.0, 1.0, 1.1], "900 K": [1.1, 1.1, 1.1, 1.2]}, "seebeck_mass_in_electron_masses": {"300 K": [2.3, 2.3, 2.4, 2.4], "600 K": [2.4, 2.4, 2.5, 2.5], "900 K": [2.5, 2.5, 2.5, 2.5]}, "highest_power_factor_over_relaxation_time_1e10_W_per_m_K2_s": {"300 K": 16, "600 K": 43, "900 K": 69}, "doping_at_that_power_factor_per_cm3": {"300 K": 3e+20, "600 K": 9e+20, "900 K": 1e+21}, "seebeck_coefficient_at_that_power_factor_microvolt_per_K": {"300 K": 129, "600 K": 136, "900 K": 173}, "gap_of_these_bands_eV": 0.23}, "ground_state": {"method": "r²SCAN", "program": "dft", "energy_above_hull_meV_per_atom": 17, "magnetic_order": "none"}, "notes_on_the_results": {"notes": ["The undoped crystal's own electrons and holes change the coefficient by 10 μV/K or more up to 10¹⁸ per cm³ at 300 K, up to 10¹⁹ at 600 K and up to 10²⁰ at 900 K, and the second set's often at heavier doping and lower temperature too. Those values, of which some even have their sign reversed, hang on the gap, and on giving electrons and holes the same relaxation time. r²SCAN usually makes a gap too narrow. HSE06 gives these bands a gap of 0.97 eV.", "The bands have a gap of 0.23 eV, against a gap of 0.23 eV without spin–orbit coupling.", "Within 0.3 eV of their top, the valence bands have maxima at Γ (one valley, shared by 2 bands), at Γ (one valley, 0.04 eV lower) and at the zone-boundary point k = (1, 0, −0.5) (one valley, with one spin, 0.28 eV lower). Here k is in the reciprocal axes of the conventional cell. Valleys with a barrier of under 15 meV between them count as one. Where the coupling parts the spins, a valley that is named for a point may lie beside it.", "The highest power factor is sought among the dopings of 10¹⁷ to 10²¹ per cm³ that give the coefficient the carriers' own sign, and leave the Fermi level within 0.5 eV of the gap. At 900 K it is still rising at one of those limits."]}, "run_times": {"this_property": ["r²SCAN+SOC single point with band energies, 4 runs (8 atoms, 5×5×5 k-mesh): from 29 s (bands at 35 k-points) to 84 s (bands at 260 k-points) on 16 vCPUs (AMD EPYC), summing to 3.9 min.", "BoltzTraP2, band interpolation and Boltzmann transport (8 atoms, 12 bands, 554 irreducible k-points): 24 s on 4 vCPUs (AMD EPYC).", "BoltzTraP2, band interpolation and search for valleys (8 atoms, 12 bands, 554 irreducible k-points): 22 s on 4 vCPUs (AMD EPYC).", "Together these used 65 vCPU-minutes."]}}